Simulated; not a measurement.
{"material": "amorphous Ti₈₄Si₉Nb₇ oxide", "family": "optical oxide films and glasses", "design": {"base": "Ti", "second": "Nb", "second_percent": 7, "third": "Si", "third_percent": 9, "fourth": null, "fourth_percent": 0}, "nominal_atomic_percent": {"Nb": 2.31, "O": 67.05, "Si": 2.97, "Ti": 27.68}, "method": "One cell of this glass, which learned potentials quenched from the melt and DFT then relaxed. One cell's values scatter about the glass's. Springs kept the hot anions from pairing. So fast a quench leaves more disorder than a real glass has, and the composition may really crystallise or unmix. VASP then calculated the cells in r²SCAN+rVV10 at one k-point, without spin. A cell counts as relaxed if no force is over 0.15 eV/Å. A learned potential proposes how the ions follow a strain or a field, and directions in which it slides are pinned. That can leave one cell's modulus a fifth too high. The moduli are Voigt's averages, an upper bound. Neighbours are counted within 1.32 times the cation's usual distance to its three nearest anions, and their means are over the cations. The mean bond length averages each kind of bond's median. The formation energy is from the elements' crystals and molecules, whose runs had their own cutoff and k-meshes, with no correction. The electrons' responses are plain r²SCAN's. The spectrum is of independent electrons on a finer mesh, with the empty bands raised by HSE06's shift. Tauc's line is fitted where α is 30,000 to 200,000 per cm, and no gap is given where it ends well below the cells' lowest transitions. The index is at 633 nm, from ε∞ in a finite field, with that spectrum's dispersion.", "check_against_measurements": {"summary": "Against measurements on dense films and bulk glasses of oxides and oxynitrides, this method's mean error, and its root-mean-square error in a change, were: density 1% low and 5% (45 cases); Young's modulus 18% low and 21% (29 cases); index 1% high and 3% (34 cases); dielectric constant κ 3% low and 37% (76 cases); Tauc gap 13% low and 23% (31 cases, and 1 with no value). Over amorphous materials of all sorts, they were 1% high and 2% for 50 bond lengths, and 1% high and 13% for 53 coordination numbers. No formation energy or thermal conductivity was compared.", "properties": {"density": {"bar": "met", "least_change_taken_as_resolved": "12%"}, "Young's modulus": {"bar": "missed, with an error in a change of 21% (23% among films), against a bar of 11% and 64% for predicting no change", "least_change_taken_as_resolved": "26%"}, "refractive index": {"bar": "missed, with an error in a change of 4.1% among films, against a bar of 3.5% and 19% for predicting no change", "least_change_taken_as_resolved": "7%"}, "dielectric constant κ": {"bar": "missed, with an error in a change of 37% (45% among films), against a bar of 15% and 90% for predicting no change", "least_change_taken_as_resolved": "57%"}, "Tauc gap": {"bar": "missed, with an error in a change of 23%, against a bar of 9% and 39% for predicting no change", "least_change_taken_as_resolved": "26%"}, "mean bond length": {"bar": "missed, with an error in a change of 2.7% among films, against a bar of 2% and 22% for predicting no change", "least_change_taken_as_resolved": "4%"}, "mean coordination number": {"bar": "missed, with an error in a change of 13% (15% among films), against a bar of 10% and 69% for predicting no change", "least_change_taken_as_resolved": "17%"}}}, "atoms_in_the_cell": {"Nb": 2, "O": 67, "Si": 3, "Ti": 28}, "density_g_per_cm3": 3.984, "youngs_modulus_gpa": 143.331, "mean_coordination": 5.879, "mean_bond_length_angstrom": 1.947, "formation_energy_ev_per_atom": -3.224, "static_dielectric_constant": 30.411, "refractive_index": 2.401, "tauc_gap_ev": 3.685, "bulk_modulus_gpa": 129.248, "shear_modulus_gpa": 54.491, "electronic_dielectric_constant": 5.408, "hse06_gap_between_levels_at_gamma_ev": 3.668, "failures": [], "structure_from_the_learned_potential": {"cubic_cell_side_angstrom": 10.364, "positions_angstrom": {"Nb": [[3.533, 8.218, 8.39], [7.341, 2.542, 5.977]], "O": [[7.92, 7.46, 3.471], [7.169, 7.987, 0.754], [1.07, 1.366, 2.962], [4.269, 4.7, 0.955], [3.845, 0.185, 2.02], [9.983, 8.423, 9.952], [9.828, 0.607, 1.278], [7.342, 9.156, 8.71], [0.388, 4.08, 2.186], [0.899, 8.019, 2.722], [8.293, 4.767, 2.49], [1.448, 9.491, 1.016], [2.136, 6.082, 4.725], [3.545, 1.932, 4.458], [2.551, 0.594, 6.494], [1.563, 9.838, 4.42], [4.12, 6.428, 9.19], [9.325, 9.214, 7.154], [1.115, 2.861, 7.728], [6.618, 3.8, 4.319], [4.421, 6.979, 6.97], [2.683, 4.334, 9.112], [7.187, 2.772, 9.822], [2.211, 5.996, 1.908], [4.46, 7.213, 4.272], [0.017, 6.772, 7.831], [2.994, 9.986, 9.225], [0.811, 5.577, 10.222], [6.418, 1.298, 7.628], [4.982, 8.885, 9.943], [0.078, 7.935, 5.36], [10.235, 4.701, 6.574], [1.374, 1.527, 10.098], [2.341, 7.61, 10.039], [9.338, 9.486, 3.543], [2.117, 8.4, 7.126], [5.833, 6.036, 2.384], [10.233, 5.681, 4.222], [8.859, 2.068, 7.16], [4.7, 9.437, 7.273], [9.564, 2.95, 0.506], [9.623, 6.649, 1.618], [6.742, 8.341, 5.556], [4.403, 4.265, 6.101], [5.037, 2.552, 2.585], [0.801, 0.093, 8.13], [7.722, 5.393, 0.244], [3.89, 7.909, 1.763], [8.948, 0.699, 9.326], [5.437, 4.302, 8.631], [7.822, 0.401, 5.66], [4.516, 2.198, 0.066], [3.587, 4.551, 3.506], [0.282, 1.04, 5.763], [5.645, 1.812, 5.309], [2.529, 2.949, 1.595], [6.47, 10.22, 3.244], [7.794, 2.214, 2.366], [1.277, 3.256, 4.773], [6.828, 0.237, 0.485], [7.246, 4.012, 7.008], [9.348, 4.501, 8.997], [2.123, 5.61, 7.222], [7.688, 6.527, 8.177], [3.974, 1.927, 7.884], [8.831, 2.986, 4.683], [4.441, 9.922, 4.861]], "Si": [[4.112, 3.109, 1.348], [6.576, 9.145, 10.171], [7.93, 3.484, 3.352]], "Ti": [[3.431, 9.289, 0.77], [9.74, 7.323, 3.606], [2.231, 1.29, 8.443], [7.544, 4.864, 8.783], [8.105, 0.265, 7.677], [1.816, 1.37, 4.696], [9.048, 7.788, 8.361], [9.499, 4.788, 0.709], [8.075, 1.59, 0.639], [7.624, 9.461, 4.37], [1.6, 4.776, 3.519], [4.874, 0.726, 3.376], [3.949, 5.204, 7.637], [0.825, 4.749, 8.35], [4.093, 6.362, 2.77], [0.791, 2.371, 1.405], [4.707, 3.508, 4.502], [0.848, 9.574, 6.315], [4.468, 0.728, 6.468], [0.793, 6.29, 5.924], [0.837, 7.472, 0.903], [0.546, 9.915, 2.775], [5.549, 2.529, 8.991], [4.988, 8.229, 5.637], [2.906, 5.61, 0.054], [10.329, 2.883, 6.234], [7.422, 6.534, 1.843], [0.169, 10.307, 9.95]]}}, "structure_relaxed_by_dft": {"cubic_cell_side_angstrom": 10.378, "positions_angstrom": {"Nb": [[3.502, 8.225, 8.41], [7.318, 2.542, 5.989]], "O": [[7.946, 7.503, 3.445], [7.178, 7.957, 0.725], [1.119, 1.348, 2.957], [4.285, 4.731, 0.971], [3.879, 0.153, 2.037], [10.011, 8.435, 9.954], [9.879, 0.601, 1.275], [7.375, 9.179, 8.719], [0.38, 4.06, 2.198], [0.864, 8.051, 2.724], [8.307, 4.779, 2.511], [1.458, 9.492, 1.012], [2.136, 6.054, 4.783], [3.517, 1.99, 4.359], [2.595, 0.65, 6.493], [1.539, 9.846, 4.449], [4.118, 6.46, 9.204], [9.337, 9.227, 7.156], [1.107, 2.88, 7.732], [6.631, 3.765, 4.331], [4.423, 6.961, 6.95], [2.677, 4.333, 9.151], [7.226, 2.763, 9.817], [2.192, 5.998, 1.931], [4.351, 7.325, 4.228], [10.378, 6.77, 7.844], [2.952, 9.909, 9.24], [0.801, 5.576, 10.244], [6.413, 1.289, 7.642], [5.006, 8.942, 9.951], [0.045, 7.927, 5.359], [10.257, 4.699, 6.575], [1.426, 1.511, 10.105], [2.296, 7.582, 10.033], [9.336, 9.55, 3.577], [2.111, 8.4, 7.084], [5.859, 6.046, 2.458], [10.258, 5.68, 4.208], [8.865, 2.07, 7.151], [4.719, 9.415, 7.306], [9.629, 2.939, 0.473], [9.629, 6.639, 1.601], [6.714, 8.319, 5.54], [4.366, 4.249, 6.124], [5.07, 2.57, 2.596], [0.826, 0.097, 8.123], [7.727, 5.358, 0.263], [3.889, 7.865, 1.653], [9.011, 0.697, 9.336], [5.43, 4.32, 8.677], [7.788, 0.395, 5.687], [4.571, 2.209, 0.097], [3.595, 4.589, 3.511], [0.304, 1.058, 5.788], [5.6, 1.827, 5.347], [2.556, 2.969, 1.594], [6.483, 10.243, 3.26], [7.842, 2.216, 2.351], [1.271, 3.244, 4.771], [6.904, 0.215, 0.501], [7.215, 3.992, 7.038], [9.353, 4.52, 8.996], [2.114, 5.636, 7.271], [7.693, 6.542, 8.215], [3.975, 1.914, 7.959], [8.85, 2.984, 4.693], [4.44, 9.991, 4.913]], "Si": [[4.145, 3.133, 1.359], [6.606, 9.151, 10.183], [7.948, 3.477, 3.353]], "Ti": [[3.444, 9.323, 0.746], [9.755, 7.321, 3.619], [2.162, 1.416, 8.377], [7.545, 4.875, 8.818], [8.14, 0.275, 7.679], [1.85, 1.353, 4.715], [9.05, 7.804, 8.375], [9.527, 4.779, 0.724], [8.131, 1.589, 0.613], [7.62, 9.464, 4.385], [1.603, 4.795, 3.527], [4.884, 0.735, 3.392], [3.953, 5.218, 7.646], [0.816, 4.768, 8.378], [4.098, 6.391, 2.741], [0.83, 2.367, 1.409], [4.69, 3.516, 4.503], [0.846, 9.569, 6.304], [4.524, 0.706, 6.563], [0.774, 6.294, 5.952], [0.824, 7.477, 0.898], [0.509, 9.948, 2.758], [5.567, 2.546, 9.016], [4.959, 8.237, 5.637], [2.908, 5.624, 0.062], [10.307, 2.89, 6.156], [7.433, 6.531, 1.849], [0.227, 10.306, 9.944]]}}, "run_times": ["melt and quench on the learned potential PET-MAD-S 1.6 (with VASP's single points, to correct its pressure), 6 runs (97 to 101 atoms): 8,359 to 9,121 s each on 4 vCPUs (AMD EPYC).", "r²SCAN+rVV10 relaxation in VASP, 6 runs (97 to 101 atoms): 606 to 5,311 s each on 16 vCPUs (AMD EPYC, Intel Xeon).", "r²SCAN response to a field in VASP, 4 runs (97 to 100 atoms): 1,933 to 2,240 s each on 16 vCPUs (AMD EPYC).", "r²SCAN+rVV10 force constants in VASP, 4 runs (97 to 100 atoms): 560 to 2,100 s each on 16 vCPUs (AMD EPYC, Intel Xeon).", "r²SCAN+rVV10 elastic constants in VASP, 6 runs (97 to 101 atoms): 1,659 to 3,658 s each on 16 vCPUs (AMD EPYC, Intel Xeon).", "HSE06 levels in VASP, 4 runs (97 to 100 atoms): 181 to 330 s each on 16 vCPUs (AMD EPYC, Intel Xeon).", "r²SCAN optical spectrum in VASP, 4 runs (97 to 100 atoms): 592 to 929 s each on 16 vCPUs (AMD EPYC, Intel Xeon)."]}